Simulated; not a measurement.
{"formula": "SiH2Se", "space_group": "Pnna", "property": "refractive index and optical absorption", "method": {"name": "r²SCAN+rVV10 by independent particles, moved to HSE06's gap, without excitons, local fields, phonons or spin–orbit coupling", "program": "dft", "known_error": "In our tests on 54 crystals with direct gaps over 1.2 eV, it missed the refractive index measured below the gap by 3% on average, while Abbe numbers were about a quarter too high, and absorption near the edge was often only half the measured."}, "notes": ["Local fields would lower the index and the absorption most for light polarised perpendicular to its chains.", "The onsets share the error of HSE06's gap. In our tests on 150 semiconductors to which it gave 1 to 4 eV, HSE06 missed the measured gap by 0.3 eV on average, and was up to about 1 eV too narrow in ionic ones.", "The remaining notes are on the crystal's structure and ground state.", "The gap in r²SCAN+rVV10 is typically 20 to 30% too narrow, by our tests."], "values": {"refractive_index_at_long_wavelengths": 1.98, "electronic_permittivity": 3.9, "refractive_index_at_589_nm": 2.04, "refractive_index_at_589_nm_by_polarisation": {"along a": 2.09, "along b": 2.03, "along c": 1.99}, "birefringence_at_long_wavelengths": 0.093, "birefringence_at_589_nm": 0.106, "abbe_number": 23, "onset_of_direct_absorption_at_1_per_μm_eV": 4.25, "onset_above_band_gap_eV": 0.3, "onset_of_direct_absorption_at_10_per_μm_eV": 4.67, "direct_absorption_at_589_nm_per_μm": 0, "efficiency_of_an_ideal_solar_cell_0.5_μm_thick_by_direct_absorption_percent": 0.0}, "structure": {"cell": {"a": 6.268, "b": 4.422, "c": 10.431}, "sites": [["Si", "4c", 0.25, 0, 0.1294], ["H", "8e", 0.1276, 0.2144, 0.0487], ["Se", "4d", 0.4975, 0.25, 0.25]], "relaxed_in": "r²SCAN+rVV10", "starting_structure": "a calculated one from the Alexandria database"}, "ground_state": {"method": "r²SCAN+rVV10", "program": "dft", "energy_above_hull_meV_per_atom": 7, "magnetic_order": "none"}, "notes_on_the_results": {"notes": ["Every transition is moved up by 0.65 eV, which makes the least direct gap 3.96 eV, as in HSE06. That is also its band gap, to within 0.02 eV.", "The transition across r²SCAN+rVV10's least direct gap, at Γ, is forbidden or nearly so: its Kane energy 2|p|²/m is under 0.01 eV. The first transition at that point whose mean Kane energy is 1 eV or more lies 0.41 eV higher.", "Some polarisation reaches 1 per μm at 4.21 eV, and at 4.54 eV all of them do, a spread of 0.32 eV. By axis, it is first reached at 4.54 eV along a, 4.21 eV along b and 4.39 eV along c.", "Up to 11 eV, the mean ε₂, smoothed by 0.1 eV, has a peak of 9.0 at 8.1 eV."]}, "run_times": {"this_property": ["HSE06 single point with band energies (16 atoms, 30 k-points, bands at 4 k-points): 11 s on 16 vCPUs (Intel Xeon).", "r²SCAN+rVV10 single point with independent-particle optics (16 atoms, 60 k-points, 30-point k-mesh for the optics, 102 bands, k·p interpolation between the k-points): 86 s on 4 vCPUs (Intel Xeon).", "r²SCAN+rVV10 single point with independent-particle optics (16 atoms, 60 k-points, 1 k-point for the optics, 28 empty bands): 30 s on 4 vCPUs (Intel Xeon).", "Together these used 11 vCPU-minutes."]}}